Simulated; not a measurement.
{"formula": "Mg4Pd2Au3", "space_group": "C2/m", "property": "relaxed structure and formation energy", "method": {"name": "r²SCAN", "program": "dft", "known_error": "On alloys and other crystals with few anions or none in our tests, it missed measured formation enthalpies by 0.05 eV per atom and volumes by 1.5% on average. Its competing phases and elements may have used any of our builds. Put on one zero, their energies agreed within 0.13 meV per atom in nine of ten, but about one magnetic run in fifty ended in another state."}, "notes": ["A learned potential took the relaxation's first steps, and DFT finished it. No distortion of lower symmetry was looked for, except any that an order of spins or orbitals brings, so the crystal may be unstable against one.", "The values with spin–orbit coupling rest on a further run, with no atom moved. All the others leave it out.", "The hull is built from a list of measured and predicted phases of these elements, in the same method. Most of those were relaxed by a learned potential and then loosely by DFT, which in a few left the potential's cell as it was.", "In our tests the cohesive energies of 22 transition metals missed by 0.4 eV per atom on average, and a compound carries its elements' errors in proportion.", "The states at the Fermi level are averaged over about 0.1 eV.", "A label such as Mg1 counts that element's sites, in the structure's order.", "The formation energy is relative to hcp Mg, fcc Pd (ferromagnetic in r²SCAN, unlike the real metal; the moments lower that metal by about 10 meV per Pd atom) and fcc Au.", "Our list of phases has no other structure of this formula, so none was compared."], "values": {"formation_energy_eV_per_atom": -0.607, "energy_above_hull_meV_per_atom": 26, "cohesive_energy_eV_per_atom": 3.42, "band_gap_eV": 0.0, "states_at_fermi_level_per_eV_per_atom": 0.25, "unenhanced_sommerfeld_coefficient_mJ_per_K2_per_mol_of_atoms": 0.59, "density_g_per_cm3": 9.99, "volume_Å3_per_atom": 16.63, "magnetic_order": "none", "formation_energy_with_spin_orbit_eV_per_atom": -0.614, "band_gap_with_spin_orbit_eV": 0.0, "states_at_fermi_level_with_spin_orbit_per_eV_per_atom": 0.26, "dimensions_of_bonding": 3, "is_polar": false, "nearest_neighbours_Å": {"Mg–Au": 2.72, "Mg–Pd": 2.74}, "neighbours": {"Mg1": "6 Au at 2.72 to 2.97 Å, 3 Pd (2 at 2.77 and 1 at 2.94 Å) and 3 Mg (1 at 2.95 and 2 at 3.02 Å) [cuboctahedron]", "Mg2": "4 Pd (2 at 2.74, 1 at 2.77 and 1 at 2.87 Å), 4 Au (1 at 2.76, 2 at 2.77 and 1 at 2.87 Å) and 4 Mg (2 at 2.99 and 2 at 3.02 Å) [cuboctahedron]", "Pd": "7 Mg at 2.74 to 2.94 Å and 5 Au (2 at 2.95, 2 at 2.96 and 1 at 3.06 Å) [cuboctahedron]", "Au1": "8 Mg (4 at 2.77, 2 at 2.83 and 2 at 2.87 Å) and 4 Pd at 2.96 Å [cuboctahedron]", "Au2": "6 Mg at 2.72 to 2.97 Å, 3 Au (1 at 2.81 and 2 at 2.93 Å) and 3 Pd (2 at 2.95 and 1 at 3.06 Å) [cuboctahedron]"}, "lowest_mixture_of_other_formulas": [{"formula": "Mg2PdAu", "space_group": "Fm-3m", "share_of_atoms": 0.556, "formation_energy_eV_per_atom": -0.668, "structure_is_from": "the Materials Project"}, {"formula": "MgPdAu2", "space_group": "P4/mmm", "share_of_atoms": 0.222, "formation_energy_eV_per_atom": -0.536, "structure_is_from": "Alexandria"}, {"formula": "Mg4PdAu3", "space_group": "R-3m", "share_of_atoms": 0.222, "formation_energy_eV_per_atom": -0.642, "structure_is_from": "Alexandria"}], "energy_above_that_mixture_meV_per_atom": 26}, "structure": {"cell": {"a": 8.633, "b": 4.119, "c": 8.598, "beta": 101.67}, "sites": [["Mg", "4i", 0.0182, 0, 0.3328], ["Mg", "4i", 0.3368, 0, 0.1108], ["Pd", "4i", 0.3259, 0, 0.786], ["Au", "2a", 0, 0, 0], ["Au", "4i", 0.3378, 0, 0.4325]], "relaxed_in": "r²SCAN", "before_relaxation": {"source": "a calculated one from the Alexandria database", "space_group": "C2/m", "cell": {"a": 8.702, "b": 4.153, "c": 8.704, "beta": 101.69}, "sites": [["Mg", "4i", 0.0174, 0, 0.3323], ["Mg", "4i", 0.3363, 0, 0.1105], ["Pd", "4i", 0.3265, 0, 0.7865], ["Au", "2a", 0, 0, 0], ["Au", "4i", 0.3374, 0, 0.4321]]}}, "notes_on_the_results": {"notes": ["No lower state came from starting with parallel spins."]}, "run_times": {"relaxation_and_ground_state": ["The learned potential PET-MAD, first guess at the structure, which DFT may not use (9 atoms): 12 s on 4 vCPUs (AMD EPYC).", "r²SCAN single point, 2 runs (9 atoms): 11 s (240 k-points, light settings) and 16 s (72 k-points, spin-polarised) on 4 vCPUs.", "r²SCAN single point, 3 runs (9 atoms): from 8 s (240 k-points, spin-polarised, light settings) to 12 s (576 k-points) on 16 vCPUs (AMD EPYC), summing to 28 s.", "r²SCAN relaxation, 2 runs (9 atoms): 12 s (288 k-points, 6 steps) and 20 s (576 k-points, 5 steps) on 16 vCPUs (AMD EPYC).", "r²SCAN single point with band energies (9 atoms, 300 k-points, bands at 390 k-points): 21 s on 16 vCPUs (AMD EPYC).", "r²SCAN single point with density of states (9 atoms, 144 k-points, 1,152-point k-mesh for the density of states): 11 s on 16 vCPUs (AMD EPYC).", "r²SCAN+SOC single point with density of states (9 atoms, 144 k-points, 1,152-point k-mesh for the density of states): 46 s on 16 vCPUs (AMD EPYC).", "Together these used 39 vCPU-minutes."]}}